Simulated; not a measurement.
{"material": "amorphous Al₃₆Na₃₁Si₁₇Zr₁₆ oxide", "family": "silicate glasses and oxynitrides", "design": {"base": "Al", "second": "Si", "second_percent": 17, "third": "Na", "third_percent": 31, "fourth": "Zr", "fourth_percent": 16, "nitrogen": 0}, "nominal_atomic_percent": {"Al": 15.29, "Na": 13.16, "O": 57.54, "Si": 7.22, "Zr": 6.79}, "method": "One cell of this glass, which learned potentials quenched from the melt and DFT then relaxed. One cell's values scatter about the glass's. Springs kept the hot anions from pairing. So fast a quench leaves more disorder than a real glass has, and the composition may really crystallise or unmix. VASP then calculated the cells in r²SCAN+rVV10 at one k-point, without spin. A cell counts as relaxed if no force is over 0.15 eV/Å. A learned potential proposes how the ions follow a strain or a field, and directions in which it slides are pinned. That can leave one cell's modulus a fifth too high. The moduli are Voigt's averages, an upper bound. Neighbours are counted within 1.32 times the cation's usual distance to its three nearest anions, and their means are over the cations. The mean bond length averages each kind of bond's median. The formation energy is from the elements' crystals and molecules, whose runs had their own cutoff and k-meshes, with no correction. The electrons' responses are plain r²SCAN's. The spectrum is of independent electrons on a finer mesh, with the empty bands raised by HSE06's shift. Tauc's line is fitted where α is 30,000 to 200,000 per cm, and no gap is given where it ends well below the cells' lowest transitions. The index is at 633 nm, from ε∞ in a finite field, with that spectrum's dispersion.", "check_against_measurements": {"summary": "Against measurements on dense films and bulk glasses of oxides and oxynitrides, this method's mean error, and its root-mean-square error in a change, were: density 1% low and 5% (45 cases); Young's modulus 18% low and 21% (29 cases); index 1% high and 3% (34 cases); dielectric constant κ 3% low and 37% (76 cases); Tauc gap 13% low and 23% (31 cases, and 1 with no value). Over amorphous materials of all sorts, they were 1% high and 2% for 50 bond lengths, and 1% high and 13% for 53 coordination numbers. No formation energy or thermal conductivity was compared.", "properties": {"density": {"bar": "met", "least_change_taken_as_resolved": "12%"}, "Young's modulus": {"bar": "missed, with an error in a change of 21% (23% among films), against a bar of 11% and 64% for predicting no change", "least_change_taken_as_resolved": "26%"}, "refractive index": {"bar": "missed, with an error in a change of 4.1% among films, against a bar of 3.5% and 19% for predicting no change", "least_change_taken_as_resolved": "7%"}, "dielectric constant κ": {"bar": "missed, with an error in a change of 37% (45% among films), against a bar of 15% and 90% for predicting no change", "least_change_taken_as_resolved": "57%"}, "Tauc gap": {"bar": "missed, with an error in a change of 23%, against a bar of 9% and 39% for predicting no change", "least_change_taken_as_resolved": "26%"}, "mean bond length": {"bar": "missed, with an error in a change of 2.7% among films, against a bar of 2% and 22% for predicting no change", "least_change_taken_as_resolved": "4%"}, "mean coordination number": {"bar": "missed, with an error in a change of 13% (15% among films), against a bar of 10% and 69% for predicting no change", "least_change_taken_as_resolved": "17%"}}}, "atoms_in_the_cell": {"Al": 15, "Na": 13, "O": 55, "Si": 7, "Zr": 6}, "density_g_per_cm3": 3.041, "youngs_modulus_gpa": 79.766, "mean_coordination": 4.902, "mean_bond_length_angstrom": 2.095, "formation_energy_ev_per_atom": -3.02, "static_dielectric_constant": 8.822, "refractive_index": 1.646, "tauc_gap_ev": 5.88, "bulk_modulus_gpa": 52.829, "shear_modulus_gpa": 31.949, "electronic_dielectric_constant": 2.658, "hse06_gap_between_levels_at_gamma_ev": 5.444, "failures": [], "structure_from_the_learned_potential": {"cubic_cell_side_angstrom": 10.905, "positions_angstrom": {"Al": [[9.158, 9.927, 1.813], [2.378, 9.903, 6.105], [0.142, 1.206, 1.046], [4.943, 4.419, 0.462], [6.925, 3.858, 2.602], [8.664, 5.079, 8.433], [10.495, 3.606, 9.991], [5.49, 6.509, 2.746], [5.455, 5.414, 8.426], [1.299, 4.82, 7.284], [8.259, 10.186, 4.983], [10.031, 3.952, 2.044], [1.514, 4.532, 4.338], [1.135, 1.043, 9.034], [8.754, 1.758, 3.279]], "Na": [[0.211, 6.865, 1.487], [2.867, 3.371, 9.617], [5.949, 10.745, 1.886], [3.116, 7.14, 0.452], [7.519, 7.21, 6.649], [3.578, 6.776, 6.438], [7.565, 6.204, 0.236], [2.18, 8.604, 8.834], [8.874, 1.778, 7.283], [0.289, 7.494, 5.622], [0.512, 1.283, 4.369], [6.93, 2.571, 9.904], [1.809, 9.847, 1.792]], "O": [[2.351, 3.0, 4.146], [7.029, 2.131, 3.083], [4.652, 3.404, 5.097], [1.189, 7.078, 10.271], [7.286, 0.408, 8.678], [1.045, 6.55, 7.633], [4.41, 7.411, 3.744], [9.805, 2.169, 1.897], [3.811, 9.74, 7.126], [4.849, 5.998, 1.216], [2.193, 0.637, 5.573], [9.056, 3.451, 9.024], [5.964, 5.01, 3.712], [3.71, 3.331, 1.142], [7.946, 10.262, 0.597], [2.253, 6.097, 4.479], [4.627, 1.017, 3.596], [10.592, 0.517, 8.235], [0.456, 4.348, 5.814], [4.144, 9.093, 10.156], [4.817, 1.538, 6.65], [7.13, 3.547, 5.45], [0.793, 4.565, 9.026], [9.641, 10.33, 6.011], [10.315, 4.574, 0.505], [6.546, 3.894, 0.939], [9.202, 6.456, 4.353], [2.136, 10.778, 9.909], [2.35, 8.63, 4.888], [7.139, 7.054, 2.564], [1.467, 1.243, 2.161], [10.62, 10.456, 1.084], [7.102, 5.632, 8.845], [5.568, 5.521, 6.544], [2.069, 2.053, 8.001], [4.85, 4.278, 9.608], [2.902, 4.355, 6.938], [0.429, 2.057, 10.392], [8.697, 10.875, 3.348], [6.892, 0.143, 5.733], [0.931, 9.402, 7.092], [6.613, 8.145, 10.45], [2.112, 7.758, 2.351], [9.38, 8.312, 2.461], [4.685, 0.625, 9.4], [8.556, 4.277, 2.924], [3.841, 0.249, 1.025], [6.21, 8.945, 8.22], [9.719, 6.258, 9.229], [9.398, 9.119, 8.376], [4.583, 6.924, 8.816], [9.457, 2.37, 4.746], [0.158, 4.56, 3.269], [7.783, 8.558, 4.653], [8.909, 5.187, 6.728]], "Si": [[2.776, 7.503, 3.77], [5.362, 8.19, 9.439], [8.369, 7.548, 3.497], [0.416, 6.294, 9.154], [3.699, 10.718, 10.384], [5.809, 4.501, 5.319], [10.376, 10.034, 7.429]], "Zr": [[5.937, 1.72, 4.869], [3.002, 2.394, 6.222], [5.432, 10.822, 7.644], [9.378, 4.46, 4.977], [7.858, 9.676, 9.581], [3.246, 1.962, 2.454]]}}, "structure_relaxed_by_dft": {"cubic_cell_side_angstrom": 10.832, "positions_angstrom": {"Al": [[9.052, 9.901, 1.789], [2.389, 9.816, 6.091], [0.121, 1.218, 1.024], [4.912, 4.356, 0.451], [6.883, 3.865, 2.583], [8.573, 5.072, 8.366], [10.413, 3.618, 9.917], [5.468, 6.502, 2.679], [5.351, 5.351, 8.341], [1.347, 4.823, 7.263], [8.223, 10.115, 4.953], [9.974, 3.965, 2.03], [1.564, 4.511, 4.277], [1.095, 1.034, 8.977], [8.703, 1.788, 3.275]], "Na": [[0.185, 6.802, 1.51], [2.815, 3.297, 9.598], [5.746, 10.232, 2.002], [3.07, 7.072, 0.455], [7.437, 7.204, 6.669], [3.542, 6.809, 6.412], [7.552, 6.106, 0.22], [2.231, 8.514, 8.751], [8.793, 1.764, 7.251], [0.256, 7.459, 5.6], [0.49, 1.141, 4.352], [6.855, 2.456, 9.858], [1.695, 9.72, 1.454]], "O": [[2.321, 2.938, 4.128], [6.982, 2.154, 3.084], [4.625, 3.372, 5.016], [1.143, 7.115, 10.229], [7.256, 0.39, 8.645], [1.059, 6.554, 7.598], [4.431, 7.546, 3.579], [9.742, 2.188, 1.888], [3.814, 9.628, 7.114], [4.793, 5.939, 1.188], [2.228, 0.607, 5.529], [8.98, 3.445, 8.947], [5.915, 5.024, 3.673], [3.705, 3.255, 1.166], [7.761, 10.184, 0.654], [2.422, 6.015, 4.368], [4.612, 0.925, 3.613], [10.458, 0.498, 8.233], [0.521, 4.387, 5.771], [4.124, 9.036, 10.101], [4.797, 1.548, 6.633], [7.092, 3.561, 5.434], [0.792, 4.582, 8.985], [9.621, 10.241, 5.954], [10.22, 4.601, 0.492], [6.538, 3.889, 0.912], [9.216, 6.438, 4.289], [2.118, 10.715, 9.853], [2.347, 8.51, 4.92], [7.134, 6.992, 2.499], [1.434, 1.144, 2.149], [10.443, 10.423, 0.92], [7.001, 5.615, 8.75], [5.493, 5.527, 6.475], [1.981, 2.062, 7.92], [4.793, 4.203, 9.534], [2.957, 4.351, 6.945], [0.442, 2.089, 10.327], [8.671, 10.832, 3.341], [6.874, 0.141, 5.731], [0.953, 9.361, 7.091], [6.56, 8.038, 10.424], [2.052, 7.76, 2.334], [9.347, 8.3, 2.426], [4.657, 0.663, 9.339], [8.515, 4.264, 2.935], [3.819, 0.21, 1.042], [6.195, 8.862, 8.189], [9.618, 6.245, 9.182], [9.319, 8.998, 8.304], [4.496, 6.868, 8.765], [9.425, 2.368, 4.749], [0.204, 4.574, 3.221], [7.719, 8.502, 4.601], [8.874, 5.242, 6.677]], "Si": [[2.794, 7.491, 3.713], [5.324, 8.103, 9.392], [8.346, 7.508, 3.449], [0.39, 6.304, 9.108], [3.69, 10.656, 10.314], [5.76, 4.496, 5.268], [10.303, 9.947, 7.401]], "Zr": [[5.914, 1.706, 4.841], [2.979, 2.384, 6.174], [5.429, 10.752, 7.597], [9.357, 4.456, 4.962], [7.813, 9.581, 9.565], [3.231, 1.854, 2.455]]}}, "run_times": ["melt and quench on the learned potential PET-MAD-S 1.6 (with VASP's single points, to correct its pressure), 6 runs (96 to 99 atoms): 3,165 to 7,351 s each on 4 vCPUs (AMD EPYC, Intel Xeon).", "r²SCAN+rVV10 relaxation in VASP, 6 runs (96 to 99 atoms): 525 to 1,505 s each on 16 vCPUs (AMD EPYC, Intel Xeon).", "r²SCAN response to a field in VASP, 4 runs (96 to 99 atoms): 1,007 to 1,757 s each on 16 vCPUs (AMD EPYC).", "r²SCAN+rVV10 force constants in VASP, 4 runs (96 to 99 atoms): 791 to 1,365 s each on 16 vCPUs (AMD EPYC).", "r²SCAN+rVV10 elastic constants in VASP, 6 runs (96 to 99 atoms): 1,275 to 2,756 s each on 16 vCPUs (AMD EPYC, Intel Xeon).", "HSE06 levels in VASP, 4 runs (96 to 99 atoms): 122 to 257 s each on 16 vCPUs (AMD EPYC, Intel Xeon).", "r²SCAN optical spectrum in VASP, 4 runs (96 to 99 atoms): 352 to 506 s each on 16 vCPUs (AMD EPYC, Intel Xeon)."]}